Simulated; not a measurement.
{"formula": "GaAl3As4", "space_group": "P-43m", "property": "point defect", "of": {"defect": "Al on Ga's site"}, "method": {"name": "r²SCAN supercell at one k-point, searched from several starting structures in PBEsol, corrected for its size, and set against HSE06's band edges", "program": "VASP 6.6.1, with our DFT code for the band edges and the permittivity, and pydefect 0.10.1 for the correction", "known_error": "This sort of defect wasn't checked systematically, but donors' levels deeper than 0.1 eV were 0.4 eV from measured ones on average, and anion vacancies' 0.6 eV; formation energies were 0.5 eV off for Schottky and Frenkel pairs, nearly all in halides, and a like calculation of neutral oxygen vacancies was 0.8 eV off."}, "notes": ["Charges from +2 to −2 were calculated, in a supercell of 48 atoms whose images lie 9.8 Å apart. There, at one mean-value k-point, away from Γ, VASP relaxed twelve defect structures with PBEsol, and then, with r²SCAN, the best at each charge that the defect held. A relaxation stops, often at its first step in the second functional, once it is predicted to gain under 4 meV more in the first or 8 meV in the second, and that gain is counted. One that runs out of steps may have up to 50 meV left. The size correction (after Kumagai and Oba) uses a static permittivity of 11.0.", "An electron that might trap itself beside it wasn't sought. Only the nearest neighbours are listed, so longer bonds may be left out.", "The remaining notes are on the crystal's structure and ground state.", "The gap in r²SCAN is typically 20 to 30% too narrow, by our tests."], "structure": {"cell": {"a": 5.677}, "sites": [["Ga", "1a", 0, 0, 0], ["Al", "3c", 0, 0.5, 0.5], ["As", "4e", 0.2504, 0.2504, 0.2504]], "relaxed_in": "r²SCAN", "starting_structure": "an ordered model of a disordered alloy, made by putting other elements into a structure from the Materials Project or the Crystallography Open Database and relaxing it with the learned potential PET-OMat"}, "values": {"host_band_gap_eV": 1.9, "stable_charges": [0], "transition_levels": [], "formation_energy_with_fermi_level_at_valence_band_top_eV": {"0": -0.01}, "formation_energy_with_fermi_level_in_mid_gap_eV": -0.01, "growth_for_these_energies": {"favours_the_defect": "most", "chemical_potentials_from_elements_at_0_K_eV": {"Al": -0.34, "Ga": 0.0}, "in_equilibrium_with": ["solid AlAs from the Materials Project"]}}, "ground_state": {"method": "r²SCAN", "program": "our DFT code", "energy_above_hull_meV_per_atom": 3, "magnetic_order": "none"}, "notes_on_the_results": {"notes": ["Aligned by the mean electrostatic potential, HSE06's valence-band top lies 0.21 eV below r²SCAN's, and its conduction-band bottom 0.18 eV above r²SCAN's, whose gap is 1.51 eV with the supercell's settings. Unless it is said below, a deep level stays put while those edges move, so its depth changes by that edge's shift.", "The defect is neutral at every Fermi level, with no level in the gap.", "At a charge of 0, it has 4 As at 2.46 Å, where Ga had 4 As at 2.46 Å.", "These energies put the crystal 3 meV per atom above its competing phases of other formulas, which is within the functional's error, so it is taken as level with them, which narrows the chemical potentials' range or fixes them.", "When neutral it costs about nothing, so it mixes freely with the host."]}, "run_times": {"this_property": ["Our DFT code, r²SCAN single point (8 atoms, 54 k-points): 6 s on 4 vCPUs (AMD EPYC).", "Our DFT code, HSE06 single point with band energies (8 atoms, 54 k-points, bands at 1 k-point): 14 s on 16 vCPUs (AMD EPYC).", "Our DFT code, r²SCAN single point with band energies (8 atoms, 5×5×5 k-mesh, bands at 4 k-points): 4 s on 4 vCPUs (AMD EPYC).", "Our DFT code, r²SCAN DFPT Γ-point phonons, permittivity and Born charges with their ground state (8 atoms, 5×5×5 k-mesh, 5×5×5 k-mesh for the density and further k-points of its own for the field's response): 24 s on 16 vCPUs (AMD EPYC).", "pydefect, finite-size charge corrections, 11 runs: 2 to 3 s each on 4 vCPUs (AMD EPYC), summing to 24 s.", "Its runs, timed or not, include those on the perfect crystal, and any on an element, but not those behind its hull of competing phases."]}}